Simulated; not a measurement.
{"formula": "BaFeSi4O10", "space_group": "P4/ncc", "property": "the elastic constants, and the bulk, shear and Young's moduli", "method": {"name": "small strains, starting from the crystal as relaxed in BLYP", "program": "our DFT code", "run_in": "BLYP", "as_run": ["Our DFT code strained the relaxed crystal, in BLYP."], "by_quantity": ["bulk modulus: BLYP, Hill's mean"], "in_general": "The cell is strained slightly along each independent direction, its atoms are relaxed, and the elastic constants are read from the stresses, in the ground state's own method and magnetic order. The moduli are Hill's means for a dense polycrystal at 0 K. They say how a perfect crystal gives at first, and nothing of when it yields or breaks. Our DFT code, VASP or ABINIT gives the forces and stresses, and our own scripts fit the constants to them. Outside our DFT code they also relax the atoms, and they correct VASP's stress for its cutoff."}, "notes": ["Our DFT code strained the relaxed crystal, in BLYP."], "values": {"bulk_modulus_in_GPa": 78, "shear_modulus_in_GPa": 27, "Young's_modulus_in_GPa": 73}, "structure": {"origin_choice": 2, "cell": {"a": 7.627, "c": 16.668}, "sites": [["Ba", "4b", 0.75, 0.25, 0], ["Fe", "4c", 0.25, 0.25, 0.0946], ["Si", "16g", 0.0159, 0.0682, 0.3437], ["O", "8f", 0.5309, 0.4691, 0.25], ["O", "16g", 0.0033, 0.2186, 0.8613], ["O", "16g", 0.0217, 0.1163, 0.0934]], "relaxed_in": "BLYP", "starting_structure": "a measured one from the Crystallography Open Database"}, "notes_on_the_results": {"notes": ["Elastic constants in GPa (atoms relaxed under strains of about 1%, x along a and y in the plane of a and b): C₁₁ = 162, C₁₂ = 70.8, C₁₃ = 48.4, C₃₃ = 88.6, C₄₄ = 15.8, C₆₆ = 38.3.", "A polycrystal, by Hill's mean: bulk modulus 78.5 GPa, shear modulus 27.3 GPa, Young's modulus 73.5 GPa, Poisson's ratio 0.34."]}, "run_times": {"this_calculation": ["Our DFT code, BLYP relaxation in a fixed cell for the elastic constants, 5 runs (64 atoms, 18 k-points, spin-polarised): from 25 s (3 steps) to 99 s (6 steps) on 16 vCPUs (AMD EPYC), summing to 4.9 min."]}}